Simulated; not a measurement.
{"series": "Core levels after adsorption of Al2Me6 on the metals, nitrides and oxides that meet in selective deposition", "what_changes": "the surface", "about": "These values are gathered from the members' own records, and the series may have further members that aren't given here. A pair of members is compared in the methods that have both. The methods disagree on it if two put it in opposite orders, each by more than any stated margin, and it's otherwise too close to tell if one is within that margin. Signs are counted likewise. A percentage is null where the mean size is within the margin. Agreement between methods doesn't show that they're right.", "quantities": [{"quantity": "Al 2p3/2 binding energy from the clean face's vacuum level, in eV", "methods_and_checks": ["Plane-wave PAW DFT in VASP 6.6.1, as the difference of total energies with and without a core hole, corrected on a surface for the hole's periodic images. Each functional takes the same structure, which r²SCAN+rVV10 in our DFT code relaxed, mostly from a learned potential's proposal. Each element's binding energies are tied to one measured line, so the functionals' agreement on their size shows little, and it's their changes between members that test them. The runs have a frozen core, and on our test molecules r²SCAN's 2p shifts of Al, Si, P and S were on average 6 to 7% larger than all-electron PySCF's, by up to 0.6 eV, and some metals' were off by as large a share or more. A small shift whose initial- and final-state parts nearly cancel can be off by a larger one. A member with unlike atoms of an element gives the sort that its note names. Unless the quantity names an element, that atom can be of another element from one member to the next, as the one that binds comes first. Outside metals each face has its own zero, its vacuum level, so a change of binding energy between faces includes that of their potentials, and spectra wouldn't show it as it stands. Members can differ in their site and coverage, and their own records have the known errors."], "members": [{"member": "hydroxylated α-Al₂O₃(0001), with 15.3 bridging OH per nm²", "note": "2p3/2 of Al in Al2Me6, bonded to 3 C, and to O of the surface; its own record has a doubt; its sort is unchecked against measurements", "r²SCAN": 77.2, "HSE06": 77.11, "PBEsol": 77.1}, {"member": "α-cristobalite SiO₂(101) with 4.9 single silanols per nm²", "note": "2p3/2 of Al in Al2Me6, bonded to 3 C, and to O of the surface; its own record has a doubt; its sort is unchecked against measurements", "r²SCAN": 78.44, "HSE06": 78.37, "PBEsol": 78.33}], "agreement": {"margin": 0.1, "all methods": {"on_each_member's_sign": {"agree": 2, "disagree": 0}, "on_each_pair's_order": {"agree": 1, "disagree": 0}}, "HSE06 against r²SCAN": {"on_each_member's_sign": {"agree": 2, "disagree": 0}, "on_each_pair's_order": {"agree": 1, "disagree": 0}, "mean_difference": -0.08, "mean_absolute_difference_as_percent_of_the_mean_size": 0.1, "mean_absolute_difference_in_changes_between_members_as_percent_of_their_mean_size": 1.6}, "PBEsol against r²SCAN": {"on_each_member's_sign": {"agree": 2, "disagree": 0}, "on_each_pair's_order": {"agree": 1, "disagree": 0}, "mean_difference": -0.105, "mean_absolute_difference_as_percent_of_the_mean_size": 0.1, "mean_absolute_difference_in_changes_between_members_as_percent_of_their_mean_size": 0.8}}}, {"quantity": "shift from free Al2Me6's Al bonded to 4 C, in eV", "methods_and_checks": ["Plane-wave PAW DFT in VASP 6.6.1, as the difference of total energies with and without a core hole, corrected on a surface for the hole's periodic images. Each functional takes the same structure, which r²SCAN+rVV10 in our DFT code relaxed, mostly from a learned potential's proposal. Each element's binding energies are tied to one measured line, so the functionals' agreement on their size shows little, and it's their changes between members that test them. The runs have a frozen core, and on our test molecules r²SCAN's 2p shifts of Al, Si, P and S were on average 6 to 7% larger than all-electron PySCF's, by up to 0.6 eV, and some metals' were off by as large a share or more. A small shift whose initial- and final-state parts nearly cancel can be off by a larger one. A member with unlike atoms of an element gives the sort that its note names. Unless the quantity names an element, that atom can be of another element from one member to the next, as the one that binds comes first. Outside metals each face has its own zero, its vacuum level, so a change of binding energy between faces includes that of their potentials, and spectra wouldn't show it as it stands. Members can differ in their site and coverage, and their own records have the known errors."], "members": [{"member": "hydroxylated α-Al₂O₃(0001), with 15.3 bridging OH per nm²", "note": "2p3/2 of Al in Al2Me6, bonded to 3 C, and to O of the surface; counted from free Al2Me6's Al bonded to 4 C; its own record has a doubt; its sort is unchecked against measurements", "r²SCAN": -1.77, "HSE06": -1.8, "PBEsol": -1.75}, {"member": "α-cristobalite SiO₂(101) with 4.9 single silanols per nm²", "note": "2p3/2 of Al in Al2Me6, bonded to 3 C, and to O of the surface; counted from free Al2Me6's Al bonded to 4 C; its own record has a doubt; its sort is unchecked against measurements", "r²SCAN": -0.53, "HSE06": -0.54, "PBEsol": -0.52}], "agreement": {"margin": 0.1, "all methods": {"on_each_member's_sign": {"agree": 2, "disagree": 0}, "on_each_pair's_order": {"agree": 1, "disagree": 0}}, "HSE06 against r²SCAN": {"on_each_member's_sign": {"agree": 2, "disagree": 0}, "on_each_pair's_order": {"agree": 1, "disagree": 0}, "mean_difference": -0.02, "mean_absolute_difference_as_percent_of_the_mean_size": 1.7, "mean_absolute_difference_in_changes_between_members_as_percent_of_their_mean_size": 1.6}, "PBEsol against r²SCAN": {"on_each_member's_sign": {"agree": 2, "disagree": 0}, "on_each_pair's_order": {"agree": 1, "disagree": 0}, "mean_difference": 0.015, "mean_absolute_difference_as_percent_of_the_mean_size": 1.3, "mean_absolute_difference_in_changes_between_members_as_percent_of_their_mean_size": 0.8}}}, {"quantity": "C 1s binding energy from the clean face's vacuum level, in eV", "methods_and_checks": ["Plane-wave PAW DFT in VASP 6.6.1, as the difference of total energies with and without a core hole, corrected on a surface for the hole's periodic images. Each functional takes the same structure, which r²SCAN+rVV10 in our DFT code relaxed, mostly from a learned potential's proposal. Each element's binding energies are tied to one measured line, so the functionals' agreement on their size shows little, and it's their changes between members that test them. The runs have a frozen core, and on our test molecules r²SCAN's 2p shifts of Al, Si, P and S were on average 6 to 7% larger than all-electron PySCF's, by up to 0.6 eV, and some metals' were off by as large a share or more. A small shift whose initial- and final-state parts nearly cancel can be off by a larger one. A member with unlike atoms of an element gives the sort that its note names. Unless the quantity names an element, that atom can be of another element from one member to the next, as the one that binds comes first. Outside metals each face has its own zero, its vacuum level, so a change of binding energy between faces includes that of their potentials, and spectra wouldn't show it as it stands. Members can differ in their site and coverage, and their own records have the known errors."], "members": [{"member": "hydroxylated α-Al₂O₃(0001), with 15.3 bridging OH per nm²", "note": "1s of C in Al2Me6, bonded to 3 H and Al; the mean of 2 at 287.66 and 1 at 288.00 in r²SCAN; its own record has a doubt; its sort is unchecked against measurements", "r²SCAN": 287.77, "HSE06": 287.77, "PBEsol": 287.85}, {"member": "α-cristobalite SiO₂(101) with 4.9 single silanols per nm²", "note": "1s of C in Al2Me6, bonded to 3 H and Al; its own record has a doubt; its sort is unchecked against measurements", "r²SCAN": 288.71, "HSE06": 288.73, "PBEsol": 288.77}], "agreement": {"margin": 0.1, "all methods": {"on_each_member's_sign": {"agree": 2, "disagree": 0}, "on_each_pair's_order": {"agree": 1, "disagree": 0}}, "HSE06 against r²SCAN": {"on_each_member's_sign": {"agree": 2, "disagree": 0}, "on_each_pair's_order": {"agree": 1, "disagree": 0}, "mean_difference": 0.01, "mean_absolute_difference_as_percent_of_the_mean_size": 0.0, "mean_absolute_difference_in_changes_between_members_as_percent_of_their_mean_size": 2.1}, "PBEsol against r²SCAN": {"on_each_member's_sign": {"agree": 2, "disagree": 0}, "on_each_pair's_order": {"agree": 1, "disagree": 0}, "mean_difference": 0.07, "mean_absolute_difference_as_percent_of_the_mean_size": 0.0, "mean_absolute_difference_in_changes_between_members_as_percent_of_their_mean_size": 2.1}}}, {"quantity": "shift from free Al2Me6's C bonded to 3 H and Al, in eV", "methods_and_checks": ["Plane-wave PAW DFT in VASP 6.6.1, as the difference of total energies with and without a core hole, corrected on a surface for the hole's periodic images. Each functional takes the same structure, which r²SCAN+rVV10 in our DFT code relaxed, mostly from a learned potential's proposal. Each element's binding energies are tied to one measured line, so the functionals' agreement on their size shows little, and it's their changes between members that test them. The runs have a frozen core, and on our test molecules r²SCAN's 2p shifts of Al, Si, P and S were on average 6 to 7% larger than all-electron PySCF's, by up to 0.6 eV, and some metals' were off by as large a share or more. A small shift whose initial- and final-state parts nearly cancel can be off by a larger one. A member with unlike atoms of an element gives the sort that its note names. Unless the quantity names an element, that atom can be of another element from one member to the next, as the one that binds comes first. Outside metals each face has its own zero, its vacuum level, so a change of binding energy between faces includes that of their potentials, and spectra wouldn't show it as it stands. Members can differ in their site and coverage, and their own records have the known errors."], "members": [{"member": "hydroxylated α-Al₂O₃(0001), with 15.3 bridging OH per nm²", "note": "1s of C in Al2Me6, bonded to 3 H and Al; the mean of 2 at -1.56 and 1 at -1.24 in r²SCAN; counted from free Al2Me6's C bonded to 3 H and Al; its own record has a doubt; its sort is unchecked against measurements", "r²SCAN": -1.45, "HSE06": -1.49, "PBEsol": -1.46}, {"member": "α-cristobalite SiO₂(101) with 4.9 single silanols per nm²", "note": "1s of C in Al2Me6, bonded to 3 H and Al; counted from free Al2Me6's C bonded to 3 H and Al; its own record has a doubt; its sort is unchecked against measurements", "r²SCAN": -0.51, "HSE06": -0.52, "PBEsol": -0.53}], "agreement": {"margin": 0.1, "all methods": {"on_each_member's_sign": {"agree": 2, "disagree": 0}, "on_each_pair's_order": {"agree": 1, "disagree": 0}}, "HSE06 against r²SCAN": {"on_each_member's_sign": {"agree": 2, "disagree": 0}, "on_each_pair's_order": {"agree": 1, "disagree": 0}, "mean_difference": -0.025, "mean_absolute_difference_as_percent_of_the_mean_size": 2.6, "mean_absolute_difference_in_changes_between_members_as_percent_of_their_mean_size": 3.2}, "PBEsol against r²SCAN": {"on_each_member's_sign": {"agree": 2, "disagree": 0}, "on_each_pair's_order": {"agree": 1, "disagree": 0}, "mean_difference": -0.015, "mean_absolute_difference_as_percent_of_the_mean_size": 1.5, "mean_absolute_difference_in_changes_between_members_as_percent_of_their_mean_size": 1.1}}}, {"quantity": "shift from the substrate's own line, of a surface atom that the species has changed, in eV", "methods_and_checks": ["Plane-wave PAW DFT in VASP 6.6.1, as the difference of total energies with and without a core hole, corrected on a surface for the hole's periodic images. Each functional takes the same structure, which r²SCAN+rVV10 in our DFT code relaxed, mostly from a learned potential's proposal. Each element's binding energies are tied to one measured line, so the functionals' agreement on their size shows little, and it's their changes between members that test them. The runs have a frozen core, and on our test molecules r²SCAN's 2p shifts of Al, Si, P and S were on average 6 to 7% larger than all-electron PySCF's, by up to 0.6 eV, and some metals' were off by as large a share or more. A small shift whose initial- and final-state parts nearly cancel can be off by a larger one. A member with unlike atoms of an element gives the sort that its note names. Unless the quantity names an element, that atom can be of another element from one member to the next, as the one that binds comes first. Outside metals each face has its own zero, its vacuum level, so a change of binding energy between faces includes that of their potentials, and spectra wouldn't show it as it stands. Members can differ in their site and coverage, and their own records have the known errors."], "members": [{"member": "hydroxylated α-Al₂O₃(0001), with 15.3 bridging OH per nm²", "note": "1s of surface O bonded to H and 2 Al, and to Al of the species; its own record has a doubt; its sort is unchecked against measurements", "r²SCAN": 2.26, "HSE06": 2.26, "PBEsol": 2.09}, {"member": "α-cristobalite SiO₂(101) with 4.9 single silanols per nm²", "note": "1s of surface O bonded to H and Si, and to Al of the species; its own record has a doubt; its sort is unchecked against measurements", "r²SCAN": 1.5, "HSE06": 1.5, "PBEsol": 1.4}], "agreement": {"margin": 0.1, "all methods": {"on_each_member's_sign": {"agree": 2, "disagree": 0}, "on_each_pair's_order": {"agree": 1, "disagree": 0}}, "HSE06 against r²SCAN": {"on_each_member's_sign": {"agree": 2, "disagree": 0}, "on_each_pair's_order": {"agree": 1, "disagree": 0}, "mean_difference": 0.0, "mean_absolute_difference_as_percent_of_the_mean_size": 0.0, "mean_absolute_difference_in_changes_between_members_as_percent_of_their_mean_size": 0.0}, "PBEsol against r²SCAN": {"on_each_member's_sign": {"agree": 2, "disagree": 0}, "on_each_pair's_order": {"agree": 1, "disagree": 0}, "mean_difference": -0.135, "mean_absolute_difference_as_percent_of_the_mean_size": 7.2, "mean_absolute_difference_in_changes_between_members_as_percent_of_their_mean_size": 9.2}}}]}